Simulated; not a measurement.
{"pair": "C–Ir", "atomic_numbers": [6, 77], "series": ["Short-range repulsion between C and another atom", "Short-range repulsion between Ir and another atom"], "about": "The energy of two neutral atoms as they're pushed together, over that of the separate atoms in the same method. It sets how an ion scatters and slows in plasma etching, sputtering and implantation. Each value is that of the lowest electronic state found with the nuclei at rest. A real collision can be too fast to stay in that state, and can eject electrons, and in a solid the neighbours change the last few eV.", "method": "All-electron calculations in PySCF, spin-unrestricted, with scalar relativity (spin-free X2C), Gaussian nuclei, density fitting and no spin–orbit coupling. The basis is Dyall's uncontracted all-electron triple-zeta one, to which we added even-tempered diffuse functions, and d and f functions in its gaps. It has no counterpoise correction. Of the functionals, r²SCAN is the main one, and only ωB97M-V has a term for dispersion.", "search": "At each distance r²SCAN searched the spins and the numbers of filled σ, π, δ and φ orbitals, in the like double-zeta basis, with real orbitals and the symmetry C2v. It moved one electron at a time, tried the neighbouring distances' configurations and orbitals, and tried opposite spins on the two atoms. The other methods ranked up to twelve of its configurations within 2 eV of its lowest, in that basis. Its own lowest few and each of theirs were then run in the triple-zeta basis, where each method gives its lowest. They all start from r²SCAN's orbitals, so they can miss a state that it puts higher or lacks, as where Hartree–Fock would part the two spins further, or slide into another of the same symmetry. No solution's stability was tested, so one may be a saddle point, and too high. For each free atom, up to eight within 2 eV were run in every method. A d-block atom was also run from every high-spin filling of its s and d orbitals, and of their hybrids. Under about 100 eV, Hartree–Fock then made a like search of its own for the pair, and gives the lower of its two results. MP2 and CCSD(T) weren't run on that search's states.", "correlated_methods": "CCSD(T) is unrestricted MP2 in the triple-zeta basis, plus the difference between CCSD(T) and MP2 in the double-zeta one, without its highest empty orbitals. For the pair it's the lowest over the configurations that are lowest in r²SCAN, ωB97M-V or MP2. A run with an amplitude over 0.6 has broken down, and isn't counted, for the pair or for an atom. CCSD(T) also needs the same Hartree–Fock determinant in both bases. So under 100 eV it isn't given where a jump in the difference between their MP2 correlation energies suggests otherwise, as at about 0.2% of points. MP2 and CCSD(T) correlate the outer 35 of the 83 electrons, and are given only at distances where a gap still lies between those and the rest. In MP2 tests of four heavy pairs that freeze shallow shells, that raised the repulsion by up to 4% at 20 to 110 eV, and by up to 16% at a few eV.", "formulas": "ZBL, Kr–C and Molière aren't calculations of this pair. They're the general screened Coulomb formulas that simulators of sputtering and implantation use, with the last two on Firsov's screening length, as in SDTrimSP's manual (Mutzke et al., report IPP 2019-02).", "numerical_checks": "A sample of 89 pairs was searched again, about twice as widely. Atoms with open d shells are the hardest to search, and there is one such atom in 39 of those pairs, and two in 14. Of the sample's 1845 distances, the second search was over 0.05 eV lower at 5 (at worst by 0.08 eV, for Mg–La at 2.2 Å, or 4% of its energy of 2.11 eV), and the first at 4 (at worst by 0.12 eV, for Br–Zr at 2 Å, or 7.1% of its energy of -1.67 eV). At 24 test geometries of 12 pairs, a much finer grid, exact integrals on the same density, and dropping fewer nearly dependent functions each moved r²SCAN's repulsion by at most 0.004 eV, and at most 0.7%.", "lab_check": "This sort of pair hasn't been checked against measurements, which we have only for pairs of noble gases. Pairs of noble gases missed our check against 26 curves of 14 pairs, which were fitted to the scattering of fast beams between 1954 and 1974, and mostly come from one review (Leonas, Sov. Phys. Usp. 15, 266 (1973)). At the middles of those curves, from 0.4 to 78 eV, r²SCAN's closest approach is off by a mean 5.4% (the mark was 5%, the signed mean is +3.7% and the worst 13%), CCSD(T)'s by 5.4% and the ZBL formula's by 9.7%. In its changes between pairs, of a mean 0.61 Å, r²SCAN is off by 21% (the mark was a third), with the right sign in 219 of the 222 over 0.1 Å.", "doubts": ["All the methods lack spin–orbit coupling, which is strong in Ir. In rough tests of six pairs with W, Pt, Pb or Bi (smeared r²SCAN without spin, in the double-zeta basis), it raised the repulsion by 8 to 48% at 2 to 5 eV, and moved it by up to 5% near 35 eV, and by at most 0.6% over 200 eV. So the last few eV are probably too low, and the free atom's spin needn't be the real one's.", "Some of these results are doubtful; see the notes after them."], "free_atoms_in_r²SCAN": {"C": {"spin": 2, "highest_filled_level_eV": -6.57}, "Ir": {"spin": 3, "highest_filled_level_eV": -5.71}}, "energies_eV": [{"distance_Å": 0.2, "r²SCAN": 7286.6, "LDA": 7281.0, "PBE0": 7285.3, "ωB97M-V": 7286.0, "Hartree–Fock": 7283.5, "MP2": 7283.8, "CCSD(T)": 7284.4, "ZBL": 8275.1, "Kr–C": 7721.5, "Molière": 7529.3}, {"distance_Å": 0.25, "r²SCAN": 4467.7, "LDA": 4461.9, "PBE0": 4467.1, "ωB97M-V": 4468.2, "Hartree–Fock": 4467.4, "MP2": 4467.4, "CCSD(T)": 4468.0, "ZBL": 5106.1, "Kr–C": 4763.6, "Molière": 4764.9}, {"distance_Å": 0.3, "r²SCAN": 2919.3, "LDA": 2913.3, "PBE0": 2919.3, "ωB97M-V": 2920.5, "Hartree–Fock": 2922.3, "MP2": 2919.5, "CCSD(T)": 2920.9, "ZBL": 3334.6, "Kr–C": 3111.0, "Molière": 3221.8}, {"distance_Å": 0.35, "r²SCAN": 1967.1, "LDA": 1961.8, "PBE0": 1967.2, "ωB97M-V": 1968.1, "Hartree–Fock": 1970.6, "MP2": 1966.2, "CCSD(T)": 1967.8, "ZBL": 2271.2, "Kr–C": 2115.7, "Molière": 2279.8}, {"distance_Å": 0.4, "r²SCAN": 1360.7, "LDA": 1356.0, "PBE0": 1360.8, "ωB97M-V": 1361.5, "Hartree–Fock": 1363.6, "MP2": 1359.2, "CCSD(T)": 1360.7, "ZBL": 1598.7, "Kr–C": 1484.0, "Molière": 1665.7}, {"distance_Å": 0.45, "r²SCAN": 967.8, "LDA": 963.4, "PBE0": 967.9, "ωB97M-V": 968.4, "Hartree–Fock": 970.6, "MP2": 966.2, "CCSD(T)": 967.6, "ZBL": 1155.6, "Kr–C": 1067.1, "Molière": 1245.5}, {"distance_Å": 0.5, "r²SCAN": 705.2, "LDA": 700.9, "PBE0": 705.2, "ωB97M-V": 705.7, "Hartree–Fock": 708.0, "MP2": 703.8, "CCSD(T)": 705.1, "ZBL": 853.7, "Kr–C": 783.2, "Molière": 947.4}, {"distance_Å": 0.6, "r²SCAN": 391.9, "LDA": 387.9, "PBE0": 391.7, "ωB97M-V": 392.3, "Hartree–Fock": 394.9, "MP2": 391.0, "CCSD(T)": 392.1, "ZBL": 490.4, "Kr–C": 443.4, "Molière": 568.2}, {"distance_Å": 0.7, "r²SCAN": 220.3, "LDA": 216.9, "PBE0": 220.2, "ωB97M-V": 220.8, "Hartree–Fock": 223.8, "MP2": 219.3, "CCSD(T)": 220.7, "ZBL": 296.8, "Kr–C": 264.4, "Molière": 352.3}, {"distance_Å": 0.8, "r²SCAN": 122.7, "LDA": 119.8, "PBE0": 122.6, "ωB97M-V": 123.0, "Hartree–Fock": 125.8, "MP2": 121.7, "CCSD(T)": 123.0, "ZBL": 186.7, "Kr–C": 163.9, "Molière": 223.3}, {"distance_Å": 0.9, "r²SCAN": 67.04, "LDA": 64.44, "PBE0": 66.88, "ωB97M-V": 67.16, "Hartree–Fock": 69.95, "MP2": 66.16, "CCSD(T)": 67.37, "ZBL": 121.0, "Kr–C": 104.7, "Molière": 144.0}, {"distance_Å": 1.0, "r²SCAN": 35.09, "LDA": 32.66, "PBE0": 34.93, "ωB97M-V": 35.15, "Hartree–Fock": 38.15, "MP2": 34.26, "CCSD(T)": 35.45, "ZBL": 80.33, "Kr–C": 68.34, "Molière": 93.97}, {"distance_Å": 1.1, "r²SCAN": 16.41, "LDA": 14.07, "PBE0": 16.29, "ωB97M-V": 16.49, "Hartree–Fock": 19.8, "MP2": 15.57, "CCSD(T)": 16.79, "ZBL": 54.43, "Kr–C": 45.4, "Molière": 61.96}, {"distance_Å": 1.2, "r²SCAN": 5.381, "LDA": 3.101, "PBE0": 5.324, "ωB97M-V": 5.522, "Hartree–Fock": 9.199, "MP2": 4.445, "CCSD(T)": 5.768, "ZBL": 37.55, "Kr–C": 30.56, "Molière": 41.2}, {"distance_Å": 1.3, "r²SCAN": -1.039, "LDA": -3.283, "PBE0": -1.034, "ωB97M-V": -0.816, "Hartree–Fock": 3.206, "MP2": -2.159, "CCSD(T)": -0.676, "ZBL": 26.33, "Kr–C": 20.79, "Molière": 27.59}, {"distance_Å": 1.4, "r²SCAN": -4.589, "LDA": -6.805, "PBE0": -4.525, "ωB97M-V": -4.281, "Hartree–Fock": 0.045, "MP2": -5.96, "CCSD(T)": -4.276, "ZBL": 18.73, "Kr–C": 14.26, "Molière": 18.58}], "closest_approach": {"about": "The turning point of a head-on collision with that energy in the centre-of-mass frame, by interpolating each method's energies.", "values": [{"energy_eV": 1, "distance_Å": {"r²SCAN": 1.262, "LDA": 1.227, "PBE0": 1.261, "ωB97M-V": 1.265, "Hartree–Fock": 1.343, "MP2": 1.245, "CCSD(T)": 1.268, "ZBL": 2.447, "Kr–C": 2.146, "Molière": 2.173}, "formulas'_errors_in_%_of_r²SCAN's_distance": {"ZBL": 93.9, "Kr–C": 70.1, "Molière": 72.3}, "of_the_methods_but_Hartree–Fock": {"spread_in_%_of_r²SCAN's_distance": 3.2, "against_ZBL": "all stop the atoms closer together"}}, {"energy_eV": 3, "distance_Å": {"r²SCAN": 1.231, "LDA": 1.201, "PBE0": 1.23, "ωB97M-V": 1.233, "Hartree–Fock": 1.304, "MP2": 1.218, "CCSD(T)": 1.236, "ZBL": 2.014, "Kr–C": 1.831, "Molière": 1.877}, "formulas'_errors_in_%_of_r²SCAN's_distance": {"ZBL": 63.6, "Kr–C": 48.7, "Molière": 52.5}, "of_the_methods_but_Hartree–Fock": {"spread_in_%_of_r²SCAN's_distance": 2.9, "against_ZBL": "all stop the atoms closer together"}}, {"energy_eV": 10, "distance_Å": {"r²SCAN": 1.151, "LDA": 1.131, "PBE0": 1.151, "ωB97M-V": 1.152, "Hartree–Fock": 1.19, "MP2": 1.144, "CCSD(T)": 1.155, "ZBL": 1.596, "Kr–C": 1.496, "Molière": 1.559}, "formulas'_errors_in_%_of_r²SCAN's_distance": {"ZBL": 38.6, "Kr–C": 29.9, "Molière": 35.4}, "of_the_methods_but_Hartree–Fock": {"spread_in_%_of_r²SCAN's_distance": 2.1, "against_ZBL": "all stop the atoms closer together"}}, {"energy_eV": 30, "distance_Å": {"r²SCAN": 1.022, "LDA": 1.011, "PBE0": 1.022, "ωB97M-V": 1.023, "Hartree–Fock": 1.038, "MP2": 1.019, "CCSD(T)": 1.024, "ZBL": 1.263, "Kr–C": 1.205, "Molière": 1.279}, "formulas'_errors_in_%_of_r²SCAN's_distance": {"ZBL": 23.5, "Kr–C": 17.8, "Molière": 25.1}, "of_the_methods_but_Hartree–Fock": {"spread_in_%_of_r²SCAN's_distance": 1.2, "against_ZBL": "all stop the atoms closer together"}}, {"energy_eV": 100, "distance_Å": {"r²SCAN": 0.834, "LDA": 0.83, "PBE0": 0.834, "ωB97M-V": 0.835, "Hartree–Fock": 0.839, "MP2": 0.833, "CCSD(T)": 0.835, "ZBL": 0.946, "Kr–C": 0.91, "Molière": 0.985}, "formulas'_errors_in_%_of_r²SCAN's_distance": {"ZBL": 13.4, "Kr–C": 9.1, "Molière": 18.1}, "of_the_methods_but_Hartree–Fock": {"spread_in_%_of_r²SCAN's_distance": 0.6, "against_ZBL": "all stop the atoms closer together"}}, {"energy_eV": 300, "distance_Å": {"r²SCAN": 0.646, "LDA": 0.644, "PBE0": 0.646, "ωB97M-V": 0.647, "Hartree–Fock": 0.648, "MP2": 0.646, "CCSD(T)": 0.647, "ZBL": 0.698, "Kr–C": 0.675, "Molière": 0.735}, "formulas'_errors_in_%_of_r²SCAN's_distance": {"ZBL": 8.0, "Kr–C": 4.4, "Molière": 13.7}, "of_the_methods_but_Hartree–Fock": {"spread_in_%_of_r²SCAN's_distance": 0.4, "against_ZBL": "all stop the atoms closer together"}}, {"energy_eV": 1000, "distance_Å": {"r²SCAN": 0.445, "LDA": 0.4444, "PBE0": 0.445, "ωB97M-V": 0.4451, "Hartree–Fock": 0.4454, "MP2": 0.4448, "CCSD(T)": 0.445, "ZBL": 0.4735, "Kr–C": 0.4602, "Molière": 0.4899}, "formulas'_errors_in_%_of_r²SCAN's_distance": {"ZBL": 6.4, "Kr–C": 3.4, "Molière": 10.1}, "of_the_methods_but_Hartree–Fock": {"spread_in_%_of_r²SCAN's_distance": 0.2, "against_ZBL": "all stop the atoms closer together"}}, {"energy_eV": 3000, "distance_Å": {"r²SCAN": 0.2967, "LDA": 0.2964, "PBE0": 0.2967, "ωB97M-V": 0.2967, "Hartree–Fock": 0.2968, "MP2": 0.2967, "CCSD(T)": 0.2967, "ZBL": 0.3133, "Kr–C": 0.3045, "Molière": 0.3099}, "formulas'_errors_in_%_of_r²SCAN's_distance": {"ZBL": 5.6, "Kr–C": 2.6, "Molière": 4.5}, "of_the_methods_but_Hartree–Fock": {"spread_in_%_of_r²SCAN's_distance": 0.1, "against_ZBL": "all stop the atoms closer together"}}]}, "momentum_transfer_cross_section": {"about": "The classical scattering integral of 1 − cos θ over the impact area, at that energy in the centre-of-mass frame, by our own quadrature. A calculated curve counts only where it's positive, so the pair's attraction is left out. The nuclear stopping is the energy that the moving atom loses to one at rest, integrated over the impact area, and so is that area times half its loss in a head-on collision. It's for the elements' mean masses, and leaves out electronic stopping.", "values": [{"energy_eV": 100, "area_Å²": {"r²SCAN": 2.53, "LDA": 2.5, "PBE0": 2.53, "ωB97M-V": 2.53, "Hartree–Fock": 2.56, "MP2": 2.52, "CCSD(T)": 2.54, "ZBL": 3.37, "Kr–C": 3.11, "Molière": 3.6}, "formulas'_errors_in_%_of_r²SCAN's_area": {"ZBL": 32.9, "Kr–C": 22.9, "Molière": 42.2}, "nuclear_stopping": {"C on Ir": {"energy_in_the_laboratory_eV": 106, "eV_Å²": {"r²SCAN": 29.8, "ZBL": 39.6}}, "Ir on C": {"energy_in_the_laboratory_eV": 1700, "eV_Å²": {"r²SCAN": 477.0, "ZBL": 634.0}}}}, {"energy_eV": 300, "area_Å²": {"r²SCAN": 1.6, "LDA": 1.59, "PBE0": 1.6, "ωB97M-V": 1.6, "Hartree–Fock": 1.6, "MP2": 1.59, "CCSD(T)": 1.6, "ZBL": 1.9, "Kr–C": 1.77, "Molière": 2.1}, "formulas'_errors_in_%_of_r²SCAN's_area": {"ZBL": 18.9, "Kr–C": 11.0, "Molière": 31.6}, "nuclear_stopping": {"C on Ir": {"energy_in_the_laboratory_eV": 319, "eV_Å²": {"r²SCAN": 56.3, "ZBL": 67.0}}, "Ir on C": {"energy_in_the_laboratory_eV": 5101, "eV_Å²": {"r²SCAN": 901.0, "ZBL": 1070.0}}}}, {"energy_eV": 1000, "area_Å²": {"r²SCAN": 0.812, "LDA": 0.809, "PBE0": 0.812, "ωB97M-V": 0.812, "Hartree–Fock": 0.813, "MP2": 0.811, "CCSD(T)": 0.812, "ZBL": 0.917, "Kr–C": 0.863, "Molière": 1.01}, "formulas'_errors_in_%_of_r²SCAN's_area": {"ZBL": 13.0, "Kr–C": 6.4, "Molière": 24.0}, "nuclear_stopping": {"C on Ir": {"energy_in_the_laboratory_eV": 1062, "eV_Å²": {"r²SCAN": 95.5, "ZBL": 108.0}}, "Ir on C": {"energy_in_the_laboratory_eV": 17003, "eV_Å²": {"r²SCAN": 1530.0, "ZBL": 1730.0}}}}, {"energy_eV": 3000, "area_Å²": {"r²SCAN": 0.381, "LDA": 0.38, "PBE0": 0.381, "ωB97M-V": 0.381, "Hartree–Fock": 0.381, "MP2": 0.381, "CCSD(T)": 0.381, "ZBL": 0.424, "Kr–C": 0.402, "Molière": 0.437}, "formulas'_errors_in_%_of_r²SCAN's_area": {"ZBL": 11.5, "Kr–C": 5.5, "Molière": 14.7}, "nuclear_stopping": {"C on Ir": {"energy_in_the_laboratory_eV": 3187, "eV_Å²": {"r²SCAN": 134.0, "ZBL": 150.0}}, "Ir on C": {"energy_in_the_laboratory_eV": 51010, "eV_Å²": {"r²SCAN": 2150.0, "ZBL": 2400.0}}}}]}, "electronic_states": {"about": "In r²SCAN. The screening is the energy as a share of the bare nuclei's repulsion. The spin is the excess of electrons with one spin over those with the other, or 2S. Where S² is well over S(S + 1), the determinant mixes several spin states, and its spin needn't be the true ground state's. Other methods' spins are given where their lowest configuration's differs. A dipole is positive if the second atom's end is. The next configuration's energy is over the lowest's, and is given only where one that was run lies within 1 eV. It has to differ in its numbers of σ, π, δ or φ electrons, or of doubly filled orbitals.", "values": [{"distance_Å": 0.2, "screening": 0.219, "electrons": "30 σ, 33 π, 16 δ, 4 φ", "spin": 1, "S²": 0.76, "highest_filled_level_eV": -4.43, "dipole_D": -1.28, "spin_in_other_methods": {"Hartree–Fock": 3}, "next_configuration_eV": 0.13, "starts_tried": 8}, {"distance_Å": 0.25, "screening": 0.168, "electrons": "30 σ, 33 π, 16 δ, 4 φ", "spin": 1, "S²": 0.76, "highest_filled_level_eV": -4.39, "dipole_D": -1.76, "spin_in_other_methods": {"Hartree–Fock": 3}, "next_configuration_eV": 0.17, "starts_tried": 9}, {"distance_Å": 0.3, "screening": 0.132, "electrons": "30 σ, 33 π, 16 δ, 4 φ", "spin": 1, "S²": 0.76, "highest_filled_level_eV": -4.13, "dipole_D": -2.3, "next_configuration_eV": 0.56, "starts_tried": 10}, {"distance_Å": 0.35, "screening": 0.103, "electrons": "30 σ, 33 π, 16 δ, 4 φ", "spin": 1, "S²": 0.76, "highest_filled_level_eV": -3.78, "dipole_D": -2.17, "starts_tried": 10}, {"distance_Å": 0.4, "screening": 0.0818, "electrons": "30 σ, 33 π, 16 δ, 4 φ", "spin": 1, "S²": 0.76, "highest_filled_level_eV": -3.57, "dipole_D": -1.74, "starts_tried": 10}, {"distance_Å": 0.45, "screening": 0.0655, "electrons": "30 σ, 33 π, 16 δ, 4 φ", "spin": 1, "S²": 0.76, "highest_filled_level_eV": -3.46, "dipole_D": -1.51, "starts_tried": 9}, {"distance_Å": 0.5, "screening": 0.053, "electrons": "30 σ, 33 π, 16 δ, 4 φ", "spin": 1, "S²": 0.76, "highest_filled_level_eV": -3.38, "dipole_D": -1.4, "starts_tried": 9}, {"distance_Å": 0.6, "screening": 0.0353, "electrons": "30 σ, 33 π, 16 δ, 4 φ", "spin": 1, "S²": 0.76, "highest_filled_level_eV": -3.18, "dipole_D": -0.98, "next_configuration_eV": 0.29, "starts_tried": 11}, {"distance_Å": 0.7, "screening": 0.0232, "electrons": "31 σ, 32 π, 16 δ, 4 φ", "spin": 1, "S²": 0.75, "highest_filled_level_eV": -4.23, "dipole_D": -2.72, "starts_tried": 8}, {"distance_Å": 0.8, "screening": 0.0148, "electrons": "31 σ, 32 π, 16 δ, 4 φ", "spin": 1, "S²": 0.75, "highest_filled_level_eV": -4.22, "dipole_D": -1.77, "starts_tried": 6}, {"distance_Å": 0.9, "screening": 0.00907, "electrons": "31 σ, 32 π, 16 δ, 4 φ", "spin": 1, "S²": 0.75, "highest_filled_level_eV": -4.39, "dipole_D": -1.21, "starts_tried": 8}, {"distance_Å": 1.0, "screening": 0.00527, "electrons": "31 σ, 32 π, 16 δ, 4 φ", "spin": 1, "S²": 0.75, "highest_filled_level_eV": -4.67, "dipole_D": -0.56, "starts_tried": 8}, {"distance_Å": 1.1, "screening": 0.00271, "electrons": "31 σ, 32 π, 16 δ, 4 φ", "spin": 1, "S²": 0.75, "highest_filled_level_eV": -4.98, "dipole_D": 0.09, "starts_tried": 8}, {"distance_Å": 1.2, "screening": 0.000971, "electrons": "31 σ, 32 π, 16 δ, 4 φ", "spin": 1, "S²": 0.75, "highest_filled_level_eV": -5.27, "dipole_D": 0.67, "starts_tried": 18}, {"distance_Å": 1.3, "screening": -0.000203, "electrons": "31 σ, 32 π, 16 δ, 4 φ", "spin": 1, "S²": 0.75, "highest_filled_level_eV": -5.54, "dipole_D": 1.18, "starts_tried": 22}, {"distance_Å": 1.4, "screening": -0.000966, "electrons": "31 σ, 32 π, 16 δ, 4 φ", "spin": 1, "S²": 0.75, "highest_filled_level_eV": -5.58, "dipole_D": 1.59, "next_configuration_eV": 0.86, "starts_tried": 25}]}, "convergence_with_the_basis": [{"distance_Å": 0.3, "r²SCAN_eV": {"double_zeta": 2934.7, "triple_zeta": 2919.3, "quadruple_zeta": 2917.6}, "triple_over_quadruple_in_%": 0.1}, {"distance_Å": 0.6, "r²SCAN_eV": {"double_zeta": 398.2, "triple_zeta": 391.9, "quadruple_zeta": 391.0}, "triple_over_quadruple_in_%": 0.2}, {"distance_Å": 1.0, "r²SCAN_eV": {"double_zeta": 36.68, "triple_zeta": 35.09, "quadruple_zeta": 34.78}, "triple_over_quadruple_in_%": 0.9}, {"distance_Å": 1.2, "r²SCAN_eV": {"double_zeta": 6.162, "triple_zeta": 5.381, "quadruple_zeta": 5.266}, "triple_over_quadruple_in_%": 2.2}], "against_VASP": {"about": "How close VASP's PAW files can come. These are other runs than those above: r²SCAN without spin and with Fermi smearing of 0.3 eV, for the pair and its atoms, so that both codes treat spin and occupations alike. The values are free energies. VASP had its PBE-made files, a cubic box of 11 Å and the stated cutoff. Its error is against PySCF with all electrons, and includes those of its frozen cores, its overlapping spheres, its cutoff and its box, and that of PySCF's basis. The box's reached 3.5% in tests with Cs, at 3 eV. VASP's error is given as a percentage only where the all-electron repulsion is over 3 eV. A null is a run that didn't converge or finish, as VASP's may not where its spheres overlap far.", "values": [{"distance_Å": 0.8, "all_electrons_eV": 121.0, "VASP_eV": {"C and Ir at 400 eV": 97.64, "C_h_GW and Ir_sv_GW at 900 eV": 111.3}, "error_in_%": {"C and Ir at 400 eV": -19.3, "C_h_GW and Ir_sv_GW at 900 eV": -8.0}}, {"distance_Å": 0.9, "all_electrons_eV": 65.33, "VASP_eV": {"C and Ir at 400 eV": 59.46, "C_h_GW and Ir_sv_GW at 900 eV": 62.99}, "error_in_%": {"C and Ir at 400 eV": -9.0, "C_h_GW and Ir_sv_GW at 900 eV": -3.6}}, {"distance_Å": 1.0, "all_electrons_eV": 33.36, "VASP_eV": {"C and Ir at 400 eV": 33.6, "C_h_GW and Ir_sv_GW at 900 eV": 33.27}, "error_in_%": {"C and Ir at 400 eV": 0.7, "C_h_GW and Ir_sv_GW at 900 eV": -0.3}}, {"distance_Å": 1.1, "all_electrons_eV": 14.67, "VASP_eV": {"C and Ir at 400 eV": 16.41, "C_h_GW and Ir_sv_GW at 900 eV": 15.0}, "error_in_%": {"C and Ir at 400 eV": 11.9, "C_h_GW and Ir_sv_GW at 900 eV": 2.2}}, {"distance_Å": 1.2, "all_electrons_eV": 3.619, "VASP_eV": {"C and Ir at 400 eV": 5.291, "C_h_GW and Ir_sv_GW at 900 eV": 3.865}, "error_in_%": {"C and Ir at 400 eV": 46.2, "C_h_GW and Ir_sv_GW at 900 eV": 6.8}}, {"distance_Å": 1.3, "all_electrons_eV": -2.837, "VASP_eV": {"C and Ir at 400 eV": -1.626, "C_h_GW and Ir_sv_GW at 900 eV": -2.72}}, {"distance_Å": 1.4, "all_electrons_eV": -6.436, "VASP_eV": {"C and Ir at 400 eV": -5.663, "C_h_GW and Ir_sv_GW at 900 eV": -6.391}}, {"distance_Å": 1.5, "all_electrons_eV": -8.234, "VASP_eV": {"C and Ir at 400 eV": -7.771, "C_h_GW and Ir_sv_GW at 900 eV": -8.213}}, {"distance_Å": 1.6, "all_electrons_eV": -8.901, "VASP_eV": {"C and Ir at 400 eV": -8.629, "C_h_GW and Ir_sv_GW at 900 eV": -8.884}}, {"distance_Å": 1.8, "all_electrons_eV": -8.439, "VASP_eV": {"C and Ir at 400 eV": -8.335, "C_h_GW and Ir_sv_GW at 900 eV": -8.418}}, {"distance_Å": 2.0, "all_electrons_eV": -7.011, "VASP_eV": {"C and Ir at 400 eV": -6.961, "C_h_GW and Ir_sv_GW at 900 eV": -6.992}}]}, "notes_on_the_results": {"doubts": ["At 1.4 Å MP2 is over 1.5 eV and over 10% from CCSD(T), so its second order isn't enough there."]}, "run_times": ["a free atom's levels in PySCF, in r²SCAN and then Hartree–Fock, to choose its frozen core, 2 runs (1 atoms): 2 to 10 s each on 16 vCPUs (AMD EPYC).", "all-electron runs of a free atom in PySCF: a search of its configurations in r²SCAN, and then LDA, PBE0, ωB97M-V, Hartree–Fock, MP2 and CCSD(T), 2 runs (1 atoms): 6 to 357 s each on 16 vCPUs (AMD EPYC).", "all-electron runs of the pair at each distance in PySCF: a search of its configurations in r²SCAN, and then LDA, PBE0, ωB97M-V, Hartree–Fock, MP2 and CCSD(T) (2 atoms): 2,025 s on 32 vCPUs (AMD EPYC).", "a search of the pair's configurations, in all-electron Hartree–Fock in PySCF (2 atoms): 873 s on 16 vCPUs (AMD EPYC).", "all-electron runs of a free atom in PySCF, from each high-spin filling of its s and d orbitals: r²SCAN, LDA, PBE0, ωB97M-V, Hartree–Fock, MP2 and CCSD(T) (1 atoms): 958 s on 16 vCPUs (AMD EPYC).", "all-electron r²SCAN single points without spin in PySCF, of the pair and its atoms (2 atoms): 76 s on 16 vCPUs (AMD EPYC)."]}